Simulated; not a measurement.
{"fragment": "MoF4", "formula": "MoF4", "covered_by": "B*, 26 in the cell, or 23.2 a nm²", "face": "Mo(110)", "about": "Part of a network of reactions for the thermal atomic layer deposition of Mo on itself. The slab was cut from the crystal at rev-vdW-DF2's lattice (a = 3.149 Å), and is 6.7 Å thick, with its lowest 50% of atoms held. In rev-vdW-DF2's tests of this slab with Cl, CO and an adatom, a finer k-mesh than the energies' moved an energy of adsorption by up to 0.03 eV (1.5%), a wider cell (where the site was the same) by 0.02 eV (0.8%), and more held layers by 0.02 eV (0.9%), where the percentages are of those energies' mean size. ", "method": "Plane-wave PAW DFT in our DFT code. rev-vdW-DF2 made the structures and vibrations, from starts that learned potentials proposed, and r²SCAN+rVV10, optB88-vdW and RPBE are single points on those structures. optB88-vdW is close kin to rev-vdW-DF2, so their agreement shows little. RPBE has no dispersion, so it binds large fragments too weakly, to the slab and to each other. A star marks what is adsorbed. Energies are electronic, with no zero-point energy unless they say so. PET-MAD ran with D3 dispersion. The slab is Mo64, with its lowest 32 atoms held, in a cell of 1.12 nm² by 25 Å, with a dipole correction. Its k-mesh is 2×2 shifted for structures and 3×3 for energies, which are extrapolated from a Gaussian smearing of 0.2 eV. Each energy had a search for lower electronic states. rev-vdW-DF2's also tested for a magnet, and the other methods have spin only where it found one. In a bond or a structure the slab's atoms are marked (s) and the layer's (l), and z is from the slab's highest atom under the layer alone. Atoms count as bonded within 1.22 times the sum of their covalent radii plus 0.1 Å, and hollows of different stacking aren't told apart. Wavenumbers are with the slab held still, so by the reduced mass the stretch of a bond to one of its atoms is too low, by up to about half where that atom is much the lighter. The layer is held still too, so the stretch of a heavy atom's bond to one of its light atoms can be several times too low. The layer serves as the surface. Its atoms stay near their places in the lowest arrangement found in which all touch the slab, and none of the slab's moves by over about 1.8 Å. Each energy is taken against that layer alone. Whatever the equation names is added to the whole layer. Whether such a layer would form, or last at a process's temperature, isn't tested here.", "the_layer_alone_in_rev-vdW-DF2": {"copies_by_their_bonds": {"B to 3 Mo": 22, "B to 4 Mo": 4}, "contacts_of_bonding_length_between_copies": {"B–B": 40}}, "known_errors": ["Against 9 binding energies of H, O and small molecules on Ru, Rh and Ir, derived from measurements, the mean absolute error was 0.33 eV (29% of the mean size) in rev-vdW-DF2, 0.49 (43%) in r²SCAN+rVV10, 0.33 (29%) in optB88-vdW and 0.29 (25%) in RPBE. In rev-vdW-DF2, all of them were too strong. RPBE's error is mostly that of NH₃ and two alkanes, which it binds too weakly or not at all. In rev-vdW-DF2, 7 differences between them of over 0.2 eV (0.61 on average) were 25% off, and 100% had the right sign. So rev-vdW-DF2 missed our pass mark (0.2 eV and 25%, with differences under 50% off and 85% right in sign). Trends between faces are barely tested. No measured case had a halogen, a precursor or a large ligand, or was on Mo or a compound.", "In all 26 whole reactions that were checked against tabulated enthalpies (of metal halides, carbonyls and RuO₄), all four methods put the way from the gaseous precursor to the film too far uphill, by a mean 1.6 to 1.9 eV a molecule (47% to 57% of the mean size). Their spread doesn't show this error, and how it's shared among the steps is unknown.", "That check is of clean faces. Among spectators only two values were checked, water's binding among O on Ru and CO's barrier to burning among O on Rh (with 0.44 of a layer, against the measured 0.5), and the mean absolute error was 0.18 eV (20% of the mean size) in rev-vdW-DF2, 0.33 (37%) in r²SCAN+rVV10, 0.18 (21%) in optB88-vdW and 0.27 (30%) in RPBE. These are too few for a pass.", "A lower arrangement may exist. A fragment that is no step's reactant has seldom had such a start.", "Of 161 random states and tops on covered faces, a search twice as long from another seed found one lower by over 0.1 eV for 29 (18%), by 1.12 eV at most, and only a higher one for 25. It found one for 1 of the 2 that had none.", "In 14 random cases with no spin in the narrower cells, VASP's r²SCAN+rVV10 gave the saddles' heights over their two ends within 0.008 eV of this program's on average (1.0% of their mean size), and 0.04 eV at worst."], "search": "The learned potential PET-MAD relaxed 112 starts, and then 96 changes to the lowest. Another learned potential relaxed the lowest again, with more starts. DFT relaxed 5 of the proposed structures.", "reaction": "MoF4(g) → MoF4*", "its_energy_eV": {"covered": {"rev-vdW-DF2": -3.31, "r²SCAN+rVV10": -3.19, "optB88-vdW": -3.18, "RPBE": -2.08, "range": "1.23 eV, 42% of their mean size (0.13 eV without RPBE)", "signs": "agree"}, "clean": {"rev-vdW-DF2": -4.34, "r²SCAN+rVV10": -4.5, "optB88-vdW": -4.35, "RPBE": -2.77}}, "rise_from_the_clean_face_eV": {"rev-vdW-DF2": 1.03, "r²SCAN+rVV10": 1.31, "optB88-vdW": 1.17, "RPBE": 0.69, "range": "0.62 eV, 59% of their mean size (0.28 eV without RPBE)", "signs": "agree"}, "in_rev-vdW-DF2": {"bonded": "Mo to 6 B and 1 Mo; F to 1 B", "bonded_on_the_clean_face": "Mo to 4 Mo; F to 1 Mo (×4)", "bonds_to_the_slab_Å": {"Mo1–B(l)": [2.37, 2.37, 2.38, 2.39, 2.39, 2.41], "Mo1–Mo(s)": [3.23], "F2–B(l)": [1.4]}, "own_bonds_Å": {"Mo1–F2": 2.52, "Mo1–F3": 1.91, "Mo1–F4": 1.88, "Mo1–F5": 1.88}, "bader_charge_e": -0.38, "bader_charges_e": {"Mo1": 2.11, "F2": -0.81, "F3": -0.57, "F4": -0.56, "F5": -0.56}, "work_function_eV": {"the_layer_alone": 5.95, "with_it": 6.79}, "structure_Å": "Mo1 0.00 0.00 3.08; F2 -2.04 1.44 2.74; F3 1.42 -1.00 3.87; F4 -1.16 -0.77 4.35; F5 0.34 1.35 4.35; Mo(s) -0.06 0.04 -0.15; B(l) 1.65 0.76 1.53; B(l) 0.27 1.77 1.54; B(l) -0.17 -1.81 1.53; B(l) -1.58 -0.84 1.54; B(l) 1.30 -0.92 1.32; B(l) -1.49 1.05 1.51"}, "doubts": ["Some of these results are doubtful; see the notes after them."], "notes_on_the_results": {"doubts": ["In rev-vdW-DF2 1 of 5 starts of MoF4* didn't stay as they were. The lowest of those became MoF2* + 2 F*, 1.15 eV below the given state, which may be short-lived.", "In MoF4* one Mo–F bond is 2.52 Å, against another's 1.88, so that ligand has nearly left."]}, "run_times": ["a search for a fragment's layers with the learned potential PET-MAD (90 atoms): 1,291 s on 16 vCPUs (AMD EPYC).", "anneals by molecular dynamics, and relaxations with a learned potential, and not DFT (90 atoms): 108 s on one shared H100.", "relaxations with a learned potential, and not DFT, 2 runs (90 to 95 atoms): 1 to 13 s each on one shared H100.", "rev-vdW-DF2 relaxation of a slab in our DFT code, 10 runs (90 to 95 atoms): 45 to 357 s each on 16 vCPUs (AMD EPYC, Intel Xeon).", "rev-vdW-DF2 single point on a slab in our DFT code, with a search for lower electronic states, 4 runs (90 to 95 atoms): 34 to 517 s each on 16 vCPUs (AMD EPYC, Intel Xeon).", "a search for a fragment's poses with the learned potential PET-MAD (95 atoms): 729 s on 16 vCPUs (Intel Xeon).", "r²SCAN+rVV10 single point on a slab in our DFT code, with a search for lower electronic states, 2 runs (90 to 95 atoms): 150 to 268 s each on 16 vCPUs (AMD EPYC, Intel Xeon).", "optB88-vdW single point on a slab in our DFT code, with a search for lower electronic states, 2 runs (90 to 95 atoms): 66 to 79 s each on 16 vCPUs (AMD EPYC, Intel Xeon).", "RPBE single point on a slab in our DFT code, with a search for lower electronic states, 2 runs (90 to 95 atoms): 47 to 146 s each on 16 vCPUs (AMD EPYC, Intel Xeon).", "rev-vdW-DF2 force constants of an adsorbate by finite differences in our DFT code (95 atoms): 1,482 s on 16 vCPUs (Intel Xeon)."]}